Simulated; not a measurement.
{"formula": "LiGd4CuO8", "space_group": "Cmmm", "property": "relaxed structure and formation energy", "method": {"name": "r²SCAN", "program": "dft", "known_error": "On oxides and halides in our tests, it missed measured formation enthalpies by 0.07 eV per atom and volumes by 1% on average. Its competing phases and elements may have used any of our builds. Put on one zero, their energies agreed within 0.13 meV per atom in nine of ten, but about one magnetic run in fifty ended in another state."}, "notes": ["A learned potential took the relaxation's first steps, and DFT finished it. No distortion of lower symmetry was looked for, except any that an order of spins or orbitals brings, so the crystal may be unstable against one.", "The hull is built from a list of measured and predicted phases of these elements, in the same method. Most of those were relaxed by a learned potential and then loosely by DFT, which in a few left the potential's cell as it was.", "In our tests the cohesive energies of 22 transition metals missed by 0.4 eV per atom on average, and a compound carries its elements' errors in proportion.", "A label such as Gd1 counts that element's sites, in the structure's order.", "The formation energy is relative to bcc Li, ferromagnetic hcp Gd, fcc Cu and O₂ molecules.", "Our list of phases has no other structure of this formula, so none was compared.", "r²SCAN can choose the wrong magnetic order, or give one to a crystal that really has none."], "values": {"formation_energy_eV_per_atom": -3.013, "energy_above_hull_meV_per_atom": 11, "cohesive_energy_eV_per_atom": 6.18, "band_gap_eV": 0.64, "gap_is_direct": false, "least_direct_gap_eV": 1.03, "density_g_per_cm3": 7.75, "volume_Å3_per_atom": 12.67, "magnetic_order": "antiferromagnetic", "kind_of_order_is_decided_in_this_method": true, "net_moment_μB_per_formula_unit": 0.0, "dimensions_of_bonding": 3, "is_polar": false, "nearest_neighbours_Å": {"Cu–O": 1.85, "Li–O": 2.03, "Gd–O": 2.27}, "neighbours": {"Li": "4 O at 2.03 Å [LiO₄ square]", "Gd1": "8 O (4 at 2.27 and 4 at 2.62 Å) [GdO₈ cube]", "Gd2": "8 O (4 at 2.28 and 4 at 2.62 Å) [GdO₈ cube]", "Cu": "4 O at 1.85 Å [CuO₄ square]", "O1": "4 Gd (2 at 2.27 and 2 at 2.28 Å)", "O2": "1 Cu at 1.85 Å, 1 Li at 2.03 Å and 4 Gd at 2.62 Å"}, "shortest_distances_of_other_pairs_Å": {"Li–Gd": 3.26, "Gd–Cu": 3.26, "Gd–Gd": 3.52, "Li–Cu": 3.87}, "lowest_mixture_of_other_formulas": [{"formula": "Gd2O3", "space_group": "Ia-3", "share_of_atoms": 0.714, "formation_energy_eV_per_atom": -3.722, "structure_is_from": "the Materials Project"}, {"formula": "LiCuO2", "space_group": "P2_1/c", "share_of_atoms": 0.286, "formation_energy_eV_per_atom": -1.28, "structure_is_from": "OQMD"}], "energy_above_that_mixture_meV_per_atom": 11}, "structure": {"cell": {"a": 5.479, "b": 11.816, "c": 5.479}, "sites": [["Li", "2a", 0, 0, 0], ["Gd", "4i", 0, 0.3511, 0], ["Gd", "4j", 0, 0.1494, 0.5], ["Cu", "2c", 0.5, 0, 0.5], ["O", "8m", 0.25, 0.25, 0.2491], ["O", "8o", 0.2617, 0, 0.262]], "relaxed_in": "r²SCAN", "before_relaxation": {"source": "a calculated one, made by putting other elements into a structure from the Materials Project or the Crystallography Open Database and relaxing it with the learned potential PET-OMat", "space_group": "Cmmm", "cell": {"a": 5.508, "b": 11.915, "c": 5.509}, "sites": [["Li", "2a", 0, 0, 0], ["Gd", "4i", 0, 0.3509, 0], ["Gd", "4j", 0, 0.1497, 0.5], ["Cu", "2c", 0.5, 0, 0.5], ["O", "8m", 0.25, 0.25, 0.249], ["O", "8o", 0.2593, 0, 0.2598]]}}, "notes_on_the_results": {"notes": ["Through its 4 O, Li shares edges with 8 Gd, and corners with 4 Cu. Through its 8 O, each Gd shares a face with 1 Gd, edges with 2 Li, 8 Gd and 2 Cu, and corners with 4 Gd. Through its 4 O, Cu shares edges with 8 Gd, and corners with 4 Li.", "The band gap is indirect, from the zone-boundary point k = (0, 1, 0) to the zone-boundary point k = (0.5, 0.5, 0.5). The least direct gap lies at a point near k = (0.53, 0, 0.47). Here k is in the reciprocal axes of the conventional cell.", "At its size, the gap in r²SCAN is typically 20 to 40% too narrow, by our tests, and can be under half the real one."]}, "run_times": {"relaxation_and_ground_state": ["r²SCAN single point, 22 runs (spin-polarised): from 11 s (14 atoms, 120 k-points, light settings) to 2.8 min (28 atoms, 72 k-points, light settings) on 4 vCPUs, summing to 20 min.", "r²SCAN single point, 12 runs (28 atoms, spin-polarised, light settings): from 8 s (60 k-points) to 33 s (72 k-points) on 16 vCPUs, summing to 4.3 min.", "r²SCAN relaxation (14 atoms, 120 k-points, spin-polarised, 6 steps): 70 s on 4 vCPUs (Intel Xeon Platinum 8124M).", "r²SCAN single point with band energies, 3 runs (14 atoms, 200 k-points, spin-polarised): from 31 s (bands at 10 k-points) to 2.2 min (bands at 135 k-points) on 4 vCPUs, summing to 3.2 min.", "Together these used 2.8 vCPU-hours."]}}